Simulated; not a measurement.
{"formula": "AgIn2SbO6", "space_group": "R3", "property": "Pockels effect", "method": {"name": "r²SCAN perturbation theory for χ⁽²⁾, the Raman tensors, the Born charges and the vibrations at Γ, in a clamped cell at 0 K and at low optical frequency", "program": "The DFT code, with our own scripts for combining those by Veithen, Gonze and Ghosez's formula", "known_error": "The error of these figures isn't known, since our tests against measurement counted no such run."}, "notes": ["The values leave out spin–orbit coupling.", "The remaining notes are on the crystal's structure and ground state.", "r²SCAN puts Cu's and Ag's filled d levels too high, so such a compound's gap is typically 0.8 to 1.5 eV too narrow, and can close."], "caution": "Some of these results are doubtful; see the notes after them.", "structure": {"cell": {"a": 5.526, "c": 14.791}, "sites": [["Ag", "3a", 0, 0, 0], ["In", "3a", 0, 0, 0.2295], ["In", "3a", 0, 0, 0.7444], ["Sb", "3a", 0, 0, 0.5409], ["O", "9b", 0.0205, 0.346, 0.1433], ["O", "9b", 0.0845, 0.7122, 0.2973]], "relaxed_in": "r²SCAN", "starting_structure": "a calculated one from the Alexandria database"}, "values": {"largest_r_pm_per_V": null, "largest_n3r_pm_per_V": null, "largest_n3r_over_the_permittivity_along_the_field_pm_per_V": null}, "ground_state": {"method": "r²SCAN", "program": "dft", "energy_above_hull_meV_per_atom": 66, "magnetic_order": "none"}, "notes_on_the_results": {"notes": ["This run failed a check, so its figures are only in these notes, as calculated, and aren't given as values. In r²SCAN the least direct gap is only 0.55 eV, under our limit of 0.7 eV, below which a response of third order depends strongly on the gap, and may not be converged.", "The electrons' response keeps r²SCAN's own gap, which is about 0.4 eV on its k-mesh, though a mesh can miss the band edges. The cell is clamped, as above its acoustic resonances, so the part that a piezoelectric strain adds is left out.", "r in pm/V, with its electrons' and its ions' parts in brackets, and x along a and z along c: r₁₁ = −11.0 (−10.5, −0.51), r₃₃ = −8.87 (−3.36, −5.51), r₁₃ = −8.72 (−6.40, −2.32), r₅₁ = −6.67 (−6.90, +0.23), r₂₂ = −2.61 (−2.77, +0.15), r₄₁ = +0.47 (0.00, +0.47), and symmetry gives the rest.", "The largest coefficient for any polarisation of the light and direction of the field is 16.9 pm/V, for light polarised at θ = 65° from z and φ = −6° from x, and a field at θ = 59° from z and φ = −2° from x. The clamped permittivity along that field is 11.3.", "Of that coefficient, taken as positive, the electrons give +15.2 pm/V and the ions +1.70. The ions' largest parts come from the vibrations at 205 cm⁻¹ (+1.62 pm/V, with its kinetic energy 60% on In and 32% on O), 418 cm⁻¹ (−1.23 pm/V, with 91% on O) and 59 cm⁻¹ (+1.18 pm/V, with 78% on Ag).", "The electrons' refractive index n at low frequency is 2.186 for light polarised across c and 2.105 along it. A field E changes the refractive index n by −n³rE/2.", "The product n³r reaches 173 pm/V, for about the same light and field as r.", "The ratio of n³r to the clamped permittivity along the field reaches 15.5 pm/V, for light polarised at θ = 67° from z and φ = −6° from x, and a field at θ = 68° from z and φ = −1° from x. There n is 2.173, the clamped permittivity is 11.0, and r is 16.6 pm/V, of which the electrons give +15.3 pm/V and the ions +1.27. The ions' largest parts come from the vibrations at 205 cm⁻¹ (+1.16 pm/V, with its kinetic energy 60% on In and 32% on O) and 418 cm⁻¹ (−0.89 pm/V, with 91% on O)."]}, "run_times": {"this_property": ["r²SCAN DFPT Raman tensors and χ⁽²⁾ with their ground state (10 atoms, 4×4×4 k-mesh, 8×8×8 k-mesh for the density and further k-points of its own for the field's response): 8.7 min on 16 vCPUs (Intel Xeon).", "r²SCAN DFPT Γ-point phonons, permittivity and Born charges with their ground state (10 atoms, 7×7×7 k-mesh, further k-points of its own for the field's response): 3.5 min on 16 vCPUs (Intel Xeon).", "Together these used 3.2 vCPU-hours."]}}